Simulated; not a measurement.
{"formula": "NbSi", "space_group": "Cmcm", "property": "optical response and colour of a metal", "method": {"name": "r²SCAN", "program": "dft", "known_error": "In our tests on 21 metals, its reflectance near 633 nm missed the measured one by 4 percentage points in the median, but by 19 to 28 in copper, TiN and AuAl₂, and in an earlier test by 38 in VN."}, "notes": ["The spectrum is that of independent particles, without local fields or spin–orbit coupling. The free electrons' damping isn't calculated, but taken as 0.1 eV. The transitions between bands are smeared by 0.1 eV, and their lifetimes, which would smooth peaks and dips, are left out.", "A reflectance is a flat surface's at normal incidence, and the colour is that of its mirror reflection in daylight. They and ε are means over polarisations. The film is free-standing and has that mean ε, and the sunlight is AM1.5G. The sphere is far smaller than the wavelength, and a value for a range is a mean over photon energy.", "The lowest plasmon is taken as the first energy at which ε₁ rises through zero with an ε₂ under 2, or under 5 if that zero is sharp. The strongest peak of energy loss can lie far higher. Over 8 eV ε₁ often grazes zero, so the plasmon can be many eV wide, and another zero could have counted. Its energy hasn't been tested against measurement."], "structure": {"cell": {"a": 3.511, "b": 9.408, "c": 3.716}, "sites": [["Nb", "4c", 0, 0.1418, 0.25], ["Si", "4c", 0, 0.4205, 0.25]], "relaxed_in": "r²SCAN", "starting_structure": "a calculated one from the Alexandria database"}, "values": {"unscreened_plasma_energy_of_free_electrons_eV": 5.5, "least_unscreened_plasma_energy_over_polarisations_eV": 4.69, "polarisation_of_plasmon_and_onset": "along c", "lowest_plasmon_eV": 20.25, "interband_onset_eV": null, "reflectance_percent": {"450 nm": 45, "550 nm": 51, "633 nm": 52, "650 nm": 52}, "permittivity_at_633_nm": {"ε1": 5.6, "ε2": 20}, "interband_ε2": {"0.5 eV": 31, "0.75 eV": 21, "1 eV": 30, "1.25 eV": 27, "1.5 eV": 21, "2 eV": 20, "3 eV": 14, "5 eV": 12}, "colour_CIELAB": {"L*": 77, "a*": -1, "b*": 5, "C*": 5}, "sunlight_absorbed_by_an_opaque_piece_percent": 43, "daylight_through_a_10_nm_film_percent": 23, "width_of_hyperbolic_range_eV": 0.0, "absorption_of_a_small_sphere_in_water_um2_per_um3": {"400 to 700 nm": 14, "700 to 1350 nm": 5.5}, "mean_interband_ε2_from_800_to_2500_nm": 25}, "ground_state": {"method": "r²SCAN", "program": "dft", "energy_above_hull_meV_per_atom": 41, "magnetic_order": "none"}, "notes_on_the_results": {"notes": ["The free electrons' plasma energy is 5.50 eV (4.7 along a, 4.9 along b and 6.7 along c). The plasmon is given for light polarised along c, where the crystal conducts best. That polarisation's ε₁ first rises through zero at 2.21 eV, but with an ε₂ of 13 that is too damped to count as a plasmon. The lowest zero that is sharp, or has little loss, is the plasmon at 20.25 eV.", "Up to 8 eV, the mean ε₂ of the transitions between bands has local peaks of 31 at 1.1 eV and 13 at 7.0 eV. For light polarised along c, the ε₂ of the transitions between bands is already over 1 at 0.3 eV, the lowest energy that is looked at, so no onset is given. A clear window, in which it stays under 1 just above the plasmon, is looked for only where the plasmon lies under 5 eV.", "At 633 nm, by axis, ε is 3.5 + 23i along a, 16 + 23i along b and −3.0 + 13i along c. Depending on the polarisation, it reflects 54% along a, 51% along b and 52% along c, a contrast of 3 points.", "The absorption of a small sphere of it in water has no strong, clear peak between 0.5 and 5 eV, but rises to 39 μm² per μm³ by 5 eV. The sphere's plasmon needs ε₁ near −3.5 and a small ε₂.", "From 0.80 eV to 2.21 eV, ε₁ is negative for one polarisation and positive for another, and that is the widest of several such stretches. But to count as hyperbolic it has to be larger in size than ε₂ in both, and no such range is 0.05 eV wide. Within that stretch it comes nearest at 1.67 eV, where ε is 1.8 + 26i along a, 9.0 + 14i along b and −9.8 + 15i along c."]}, "run_times": {"this_property": ["r²SCAN single point with independent-particle optics (4 atoms, 960 k-points, 30 empty bands): 2.9 min on 4 vCPUs (AMD EPYC)."]}}